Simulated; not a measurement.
{"formula": "Mg", "space_group": "P6_3/mmc", "property": "the elastic constants, and the bulk, shear and Young's moduli, in HSE06", "method": {"name": "small strains in HSE06, starting from the crystal as relaxed in HSE06", "program": "dft", "run_in": "HSE06", "as_run": ["The DFT code strained the relaxed crystal in HSE06. Its stresses are corrected for a coarse k-mesh by runs of r²SCAN. r²SCAN has next to no gap there, so that correction is rough."], "in_general": "The crystal is relaxed in HSE06, with D3 dispersion if its ground state is in HSE06+D3 or has layers, chains or molecules, and strained slightly along each independent direction, in its magnetic order. Each cell's atoms are relaxed on a coarse k-mesh, and r²SCAN's change of stress on a fine one corrects for that, except in magnetic, correlated or nearly gapless insulators. The moduli are Hill's means at 0 K. The DFT code relaxes the crystal and each strained cell's atoms, and gives the stresses. Our own scripts combine them and fit the constants."}, "caution": "Some of these results are doubtful; see the notes after them.", "values": {"bulk_modulus_in_HSE06_in_GPa": 37, "shear_modulus_in_HSE06_in_GPa": 21, "Young's_modulus_in_HSE06_in_GPa": 53}, "structure": {"cell": {"a": 3.213, "c": 5.113}, "sites": [["Mg", "2c", "1/3", "2/3", 0.25]], "relaxed_in": "HSE06", "starting_structure": "a measured one from the Crystallography Open Database"}, "notes_on_the_results": {"notes": ["The DFT code strained the relaxed crystal in HSE06. Its stresses are corrected for a coarse k-mesh by runs of r²SCAN. r²SCAN has next to no gap there, so that correction is rough.", "Elastic constants in GPa (atoms relaxed under strains of about 2%, x along a and y in the plane of a and b): C₁₁ = 62.3, C₁₂ = 26.1, C₁₃ = 22.0, C₃₃ = 72.7, C₄₄ = 22.2.", "A polycrystal, by Hill's mean: bulk modulus 37.5 GPa, shear modulus 20.8 GPa, Young's modulus 52.7 GPa, Poisson's ratio 0.27.", "With 1,764 k-points on the coarse mesh in place of 1,152, the bulk and shear moduli are 37.5 and 20.7 GPa, and single strains' stiffnesses move by up to 3%.", "Held at the hybrid's lattice and not its own, and with its atoms relaxed, r²SCAN gives a bulk modulus of 37.9 GPa and a shear modulus of 21.9 GPa."], "on_the_method": {"caveats": ["With 1,764 k-points on the coarse mesh in place of 1,152, the bulk and shear moduli are 37.5 and 20.7 GPa, and single strains' stiffnesses move by up to 3%."]}}, "run_times": {"this_calculation": ["r²SCAN relaxation in a fixed cell for the elastic constants, 5 runs (2 atoms, 10,000 k-points): from 3 s (1 step) to 19 s (3 steps) on 16 vCPUs (AMD EPYC), summing to 47 s.", "HSE06 relaxation in a fixed cell for the elastic constants, 4 runs (2 atoms, 1,152 k-points): from 9 s (1 step) to 43 s (2 steps) on 16 vCPUs (AMD EPYC), summing to 1.8 min.", "r²SCAN single point for the elastic constants, 10 runs (2 atoms): from 1 s (1,152 k-points) to 6 s (1,764 k-points) on 4 vCPUs, summing to 32 s.", "r²SCAN single point for the elastic constants, 2 runs (2 atoms, 10,000 k-points): 6 to 8 s each on 16 vCPUs (AMD EPYC).", "HSE06 single point for the elastic constants, 4 runs (2 atoms, 1,764 k-points): 20 s to 1.8 min each on 16 vCPUs (Intel Xeon), summing to 3.6 min.", "Together these used 1.8 vCPU-hours."]}}